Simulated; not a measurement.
{"material": "amorphous Ge₀.₉Ca₀.₁O₁.₉ on Si₃Ge", "family": "amorphous insulators on silicon, germanium and other cubic channels", "design": {"channel": "Si3Ge", "host": "Ge", "guest": "Ca", "share": 0.1, "nitrogen": 0}, "what": "one periodic stack of amorphous Ge₀.₉Ca₀.₁O₁.₉ and Si₃Ge(001), with two interfaces", "formula": "Ca4Ge64O100Si64", "method": "A stack is periodic, with two abrupt interfaces on Si₃Ge(001), and has no native oxide, interlayer, hydrogen or fixed charge. The insulator has just enough extra anions to take the electrons of the faces' cut bonds. The channel is an unstrained, ordered cell of eight atoms, and not a random alloy. The insulator was melted and quenched between the faces by the learned potential PET-MAD, with every mass set to 25 u, under restraints that keep the channel whole, its back bonds free of anions, the anions apart and the film unpolarised. Then r²SCAN relaxed it for up to about eight steps at one k-point, with the channel's inner planes held, and lined up the two sides by the potentials at their atoms. The insulator's edges are medians over 6 cells of the glass alone, which PET-MAD quenched and r²SCAN relaxed. They are from PBE0 with 1/ε∞ of exact exchange, in one snapshot of PET-MAD's zero-point and 300 K vibrations. The channel's edges are HSE06's at r²SCAN's lattice, with the valence edge raised as spin–orbit coupling raises r²SCAN's. The code is our DFT code, but for the channel's lattice and spin–orbit shift and the glass's ε∞, which are VASP's.", "check_against_measurements": {"summary": "This method failed its check, against internal photoemission from one group on 12 channels and photoemission from seven groups on silicon. Between channels, a change in the insulator's conduction edge over the channel's valence edge was 0.68 eV off (root mean square), where 0.5 was allowed and predicting no change gives 0.70. A change of insulator was 0.69 eV off for electrons, against 0.64, and 0.87 for holes, against 0.92. Without silica, both were about twice as far off as predicting no change. Against internal photoemission, the conduction edges of insulators other than silica lay 0.5 eV too low on silicon, on average, and 0.5 eV too high on germanium. Barriers for holes were 0.7 eV too high on average, and Al₂O₃'s and HfO₂'s on silicon 0.9 to 2.3 eV too high. Nine of the alloy channels weren't compared, SiGe among them. The channel's gap, which the barrier for electrons subtracts, is unchecked, as are the density, the permittivity and the bonds.", "properties": {}}, "caveats": ["The potential feels no long-range field, and it sets where the ions near the interface end up, and so the interface's dipole. Melting eight pairs again in r²SCAN moved their mean barriers by up to 0.7 eV, and the standard errors leave that out.", "A stack has a gap if r²SCAN gives it over 0.3 eV at its one k-point. The others are averaged in, and the mean is unsound if they are the majority.", "By our own rule, a cell is partly crystallised if its cations' strongest Bragg peak is over half a perfect crystal's. Glassy ones have 0.15 to 0.4 of it, and some lie between.", "The hybrid's gaps of these glasses can miss those of real films by about 2 eV either way. Silica's is 9.9 eV against a measured 8.9 (Afanas'ev and Stesmans, 2000)."], "this_stack": {"electron_barrier_ev": null, "hole_barrier_ev": null, "r2scan_gap_at_one_k_point_ev": 0.24}, "mean_of_all_stacks": {"electron_barrier_ev": null, "hole_barrier_ev": null, "percent_with_a_gap": 30.0}, "partly_crystallised": false, "strongest_bragg_peak_of_the_cations": 0.288, "mean_atom_of_the_channel_faces": {"bonds_to_insulator_anions": 2.25, "bonds_to_insulator_cations": 0.0, "bonds_along_the_face": 0.0, "share_with_under_four_bonds": 0.062}, "largest_force_left_ev_angstrom": 1.371, "quench_ps": 15.0, "structure_from_learned_potential": {"lattice_angstrom": [[10.99, 0.0, 0.0], [0.0, 10.99, 0.0], [0.0, 0.0, 33.445]], "sites_fractional": [["Si", 0.9935, 0.9852, 0.4124], ["Si", 0.283, 0.259, 0.4131], ["Si", 0.9759, 0.4897, 0.4115], ["Si", 0.2846, 0.7503, 0.4077], ["Si", 0.4755, 0.9737, 0.4121], ["Si", 0.7825, 0.269, 0.4137], ["Si", 0.4744, 0.4791, 0.4098], ["Si", 0.7748, 0.8164, 0.4391], ["Ge", 0.1284, 0.3719, 0.375], ["Si", 0.38, 0.1188, 0.369], ["Ge", 0.1305, 0.867, 0.3728], ["Si", 0.3824, 0.6164, 0.3648], ["Ge", 0.6303, 0.3702, 0.3733], ["Si", 0.8826, 0.1249, 0.3716], ["Ge", 0.6409, 0.866, 0.3783], ["Si", 0.8781, 0.6267, 0.3676], ["Si", 0.0034, 0.2502, 0.3302], ["Ge", 0.2481, 0.9987, 0.3288], ["Si", 0.0021, 0.7508, 0.329], ["Ge", 0.2455, 0.4962, 0.328], ["Si", 0.5024, 0.2496, 0.3295], ["Ge", 0.7519, 0.9995, 0.3312], ["Si", 0.5105, 0.7505, 0.3301], ["Ge", 0.7484, 0.5014, 0.3291], ["Si", 0.1236, 0.1264, 0.2875], ["Si", 0.3764, 0.3736, 0.2875], ["Si", 0.1236, 0.6264, 0.2875], ["Si", 0.3764, 0.8736, 0.2875], ["Si", 0.6236, 0.1264, 0.2875], ["Si", 0.8764, 0.3736, 0.2875], ["Si", 0.6236, 0.6264, 0.2875], ["Si", 0.8764, 0.8736, 0.2875], ["Si", 0.9986, 0.0014, 0.2474], ["Si", 0.2514, 0.2486, 0.2474], ["Si", 0.9986, 0.5014, 0.2474], ["Si", 0.2514, 0.7486, 0.2474], ["Si", 0.4986, 0.0014, 0.2474], ["Si", 0.7514, 0.2486, 0.2474], ["Si", 0.4986, 0.5014, 0.2474], ["Si", 0.7514, 0.7486, 0.2474], ["Ge", 0.1236, 0.3736, 0.2063], ["Si", 0.3764, 0.1264, 0.2063], ["Ge", 0.1236, 0.8736, 0.2063], ["Si", 0.3764, 0.6264, 0.2063], ["Ge", 0.6236, 0.3736, 0.2063], ["Si", 0.8764, 0.1264, 0.2063], ["Ge", 0.6236, 0.8736, 0.2063], ["Si", 0.8764, 0.6264, 0.2063], ["Si", 0.9986, 0.2486, 0.1643], ["Ge", 0.2514, 0.0014, 0.1643], ["Si", 0.9986, 0.7486, 0.1643], ["Ge", 0.2514, 0.5014, 0.1643], ["Si", 0.4986, 0.2486, 0.1643], ["Ge", 0.7514, 0.0014, 0.1643], ["Si", 0.4986, 0.7486, 0.1643], ["Ge", 0.7514, 0.5014, 0.1643], ["Si", 0.1236, 0.1264, 0.1232], ["Si", 0.3764, 0.3736, 0.1232], ["Si", 0.1236, 0.6264, 0.1232], ["Si", 0.3764, 0.8736, 0.1232], ["Si", 0.6236, 0.1264, 0.1232], ["Si", 0.8764, 0.3736, 0.1232], ["Si", 0.6236, 0.6264, 0.1232], ["Si", 0.8764, 0.8736, 0.1232], ["Si", 0.9976, 0.005, 0.081], ["Si", 0.2486, 0.2508, 0.0842], ["Si", 0.0062, 0.4944, 0.083], ["Si", 0.2508, 0.7487, 0.0803], ["Si", 0.4972, 0.004, 0.0838], ["Si", 0.7538, 0.2445, 0.0815], ["Si", 0.4999, 0.5056, 0.081], ["Si", 0.7487, 0.7518, 0.0859], ["Ge", 0.1131, 0.3539, 0.0399], ["Si", 0.3922, 0.1526, 0.0447], ["Ge", 0.1125, 0.8689, 0.0383], ["Si", 0.3882, 0.6432, 0.0366], ["Ge", 0.613, 0.3595, 0.0423], ["Si", 0.8819, 0.1307, 0.0368], ["Ge", 0.5978, 0.8481, 0.0464], ["Si", 0.8748, 0.6245, 0.0496], ["Si", 0.9754, 0.2562, 0.9761], ["Ge", 0.2755, 0.0024, 0.0103], ["Si", 0.9821, 0.7999, 0.9832], ["Ge", 0.2673, 0.4828, 0.0067], ["Si", 0.4884, 0.2975, 0.9828], ["Ge", 0.7459, 0.9684, 0.0102], ["Si", 0.4218, 0.7751, 0.9777], ["Ge", 0.7413, 0.5107, 0.0092], ["Ge", 0.1733, 0.5928, 0.7743], ["O", 0.0099, 0.0246, 0.7264], ["O", 0.2024, 0.5611, 0.9645], ["O", 0.24, 0.4507, 0.8827], ["O", 0.2296, 0.9789, 0.6167], ["Ge", 0.3654, 0.6053, 0.4815], ["O", 0.6456, 0.1632, 0.9024], ["O", 0.1257, 0.9475, 0.796], ["Ge", 0.1501, 0.0901, 0.7136], ["O", 0.0447, 0.3724, 0.836], ["Ge", 0.7263, 0.917, 0.8067], ["O", 0.7073, 0.7453, 0.7176], ["Ge", 0.6324, 0.659, 0.9381], ["O", 0.1052, 0.7249, 0.7554], ["O", 0.5558, 0.5446, 0.735], ["O", 0.7681, 0.1549, 0.6092], ["O", 0.1811, 0.1908, 0.7531], ["O", 0.8053, 0.4799, 0.9601], ["O", 0.0063, 0.0899, 0.6086], ["O", 0.8289, 0.4871, 0.5163], ["Ge", 0.7486, 0.7752, 0.6004], ["Ge", 0.5767, 0.4547, 0.8742], ["Ca", 0.2694, 0.3093, 0.5357], ["Ge", 0.1033, 0.5006, 0.8613], ["O", 0.2549, 0.9716, 0.7194], ["O", 0.0085, 0.5476, 0.456], ["O", 0.4701, 0.338, 0.8717], ["O", 0.2585, 0.9498, 0.4768], ["O", 0.9179, 0.2591, 0.5477], ["O", 0.7401, 0.5166, 0.6734], ["O", 0.3713, 0.3842, 0.9802], ["O", 0.5909, 0.3544, 0.9518], ["O", 0.9641, 0.1571, 0.7967], ["O", 0.0275, 0.497, 0.57], ["O", 0.0947, 0.7377, 0.6071], ["Ge", 0.8998, 0.6054, 0.489], ["O", 0.4533, 0.1703, 0.9587], ["O", 0.3364, 0.5923, 0.7612], ["Ge", 0.8182, 0.7101, 0.8634], ["O", 0.1499, 0.606, 0.8251], ["Ge", 0.3306, 0.8654, 0.5137], ["O", 0.4055, 0.9428, 0.5524], ["O", 0.1339, 0.4492, 0.7543], ["O", 0.1601, 0.1699, 0.6692], ["O", 0.7177, 0.0543, 0.8327], ["O", 0.1554, 0.1348, 0.5302], ["Ge", 0.513, 0.0775, 0.7821], ["O", 0.628, 0.6061, 0.9871], ["O", 0.0008, 0.4771, 0.6575], ["O", 0.5013, 0.0393, 0.4529], ["O", 0.4471, 0.2044, 0.543], ["Ge", 0.3148, 0.3272, 0.8618], ["O", 0.8645, 0.6584, 0.6062], ["O", 0.6074, 0.5174, 0.8241], ["O", 0.3253, 0.8219, 0.7801], ["O", 0.7099, 0.7961, 0.5507], ["O", 0.5484, 0.7867, 0.9514], ["Ge", 0.7392, 0.9364, 0.5247], ["O", 0.8646, 0.9123, 0.7815], ["O", 0.281, 0.8649, 0.8629], ["O", 0.3872, 0.8546, 0.416], ["O", 0.8855, 0.2101, 0.8749], ["Ge", 0.2417, 0.3305, 0.7633], ["O", 0.0229, 0.3853, 0.9567], ["O", 0.5401, 0.0404, 0.6117], ["O", 0.3496, 0.3595, 0.7235], ["O", 0.3142, 0.339, 0.8089], ["O", 0.0471, 0.0599, 0.4505], ["Ge", 0.4972, 0.0685, 0.5614], ["Ge", 0.2221, 0.8339, 0.5946], ["Ca", 0.5094, 0.7115, 0.7894], ["O", 0.666, 0.0259, 0.9681], ["O", 0.6351, 0.0536, 0.5337], ["Ca", 0.5584, 0.2011, 0.4825], ["O", 0.3882, 0.3614, 0.4234], ["O", 0.7928, 0.6823, 0.4603], ["O", 0.879, 0.3812, 0.4202], ["Ge", 0.6893, 0.0321, 0.6296], ["O", 0.4242, 0.7435, 0.5018], ["O", 0.5835, 0.9176, 0.7817], ["Ge", 0.3597, 0.7159, 0.6649], ["Ge", 0.3391, 0.9031, 0.9107], ["O", 0.4798, 0.9745, 0.9023], ["O", 0.472, 0.7855, 0.695], ["O", 0.3748, 0.0544, 0.8098], ["O", 0.4921, 0.5537, 0.4517], ["O", 0.6558, 0.9776, 0.6792], ["O", 0.9632, 0.7065, 0.5257], ["O", 0.0693, 0.1585, 0.9549], ["O", 0.7228, 0.4, 0.886], ["O", 0.2087, 0.8107, 0.5437], ["Ge", 0.1551, 0.1144, 0.9139], ["Ge", 0.9883, 0.0128, 0.7785], ["O", 0.3119, 0.4947, 0.5118], ["O", 0.2546, 0.672, 0.4481], ["Ge", 0.7604, 0.4931, 0.8078], ["Ge", 0.8917, 0.1248, 0.575], ["Ge", 0.7056, 0.5848, 0.7185], ["O", 0.7313, 0.2224, 0.4546], ["O", 0.8003, 0.4215, 0.6003], ["Ge", 0.9231, 0.2729, 0.8288], ["O", 0.9733, 0.651, 0.979], ["O", 0.2143, 0.2649, 0.6018], ["Ge", 0.6219, 0.8219, 0.6804], ["Ge", 0.5562, 0.0728, 0.9357], ["O", 0.0391, 0.8497, 0.9409], ["O", 0.3694, 0.5521, 0.672], ["O", 0.5391, 0.5829, 0.9022], ["O", 0.7241, 0.9034, 0.4749], ["Ge", 0.4055, 0.5087, 0.7214], ["O", 0.7977, 0.3402, 0.8053], ["O", 0.0232, 0.5712, 0.8996], ["O", 0.9463, 0.8038, 0.8609], ["O", 0.2525, 0.0117, 0.9383], ["Ge", 0.8921, 0.411, 0.5571], ["O", 0.8591, 0.5759, 0.8384], ["O", 0.8274, 0.9739, 0.9058], ["O", 0.3482, 0.753, 0.6152], ["O", 0.0694, 0.0248, 0.8803], ["O", 0.8392, 0.2363, 0.9542], ["O", 0.6336, 0.7383, 0.6349], ["O", 0.7922, 0.5491, 0.7598], ["Ge", 0.7724, 0.0997, 0.8803], ["Ge", 0.1591, 0.1235, 0.6151], ["O", 0.2291, 0.7448, 0.6919], ["Ge", 0.862, 0.5079, 0.6393], ["O", 0.8485, 0.8551, 0.9887], ["Ge", 0.0075, 0.6567, 0.573], ["Ge", 0.7429, 0.3517, 0.9366], ["Ge", 0.0525, 0.54, 0.9508], ["O", 0.7026, 0.7762, 0.8315], ["O", 0.3238, 0.7715, 0.9393], ["Ge", 0.2212, 0.825, 0.7374], ["Ge", 0.1712, 0.0835, 0.4826], ["Ca", 0.1787, 0.3867, 0.6551], ["O", 0.4043, 0.9136, 0.9946], ["O", 0.2472, 0.1955, 0.8805], ["O", 0.9069, 0.8728, 0.4276], ["O", 0.876, 0.0039, 0.5408], ["O", 0.2503, 0.2076, 0.4581], ["O", 0.7665, 0.7, 0.9123], ["Ge", 0.9723, 0.9114, 0.8987], ["O", 0.7977, 0.9163, 0.6174], ["Ge", 0.2734, 0.9342, 0.8161]]}, "structure_after_r2scan": {"lattice_angstrom": [[10.99, 0.0, 0.0], [0.0, 10.99, 0.0], [0.0, 0.0, 33.445]], "sites_fractional": [["Si", 0.9906, 0.9881, 0.4098], ["Si", 0.2786, 0.2652, 0.4113], ["Si", 0.9648, 0.4921, 0.4139], ["Si", 0.2806, 0.7527, 0.4068], ["Si", 0.4673, 0.9779, 0.4122], ["Si", 0.775, 0.269, 0.4133], ["Si", 0.4712, 0.4842, 0.4087], ["Si", 0.7688, 0.8289, 0.436], ["Ge", 0.1224, 0.3794, 0.375], ["Si", 0.3752, 0.1225, 0.3679], ["Ge", 0.1297, 0.8693, 0.3721], ["Si", 0.3784, 0.6197, 0.3643], ["Ge", 0.6272, 0.3736, 0.3732], ["Si", 0.8783, 0.1279, 0.3712], ["Ge", 0.635, 0.8696, 0.3767], ["Si", 0.877, 0.6262, 0.3669], ["Si", 0.0018, 0.251, 0.3302], ["Ge", 0.248, 0.9988, 0.328], ["Si", 0.0017, 0.7516, 0.3289], ["Ge", 0.245, 0.4969, 0.3276], ["Si", 0.5014, 0.2506, 0.3293], ["Ge", 0.7512, 0.001, 0.3305], ["Si", 0.5087, 0.7502, 0.3297], ["Ge", 0.7474, 0.5015, 0.3288], ["Si", 0.1236, 0.1264, 0.2875], ["Si", 0.3764, 0.3736, 0.2875], ["Si", 0.1236, 0.6264, 0.2875], ["Si", 0.3764, 0.8736, 0.2875], ["Si", 0.6236, 0.1264, 0.2875], ["Si", 0.8764, 0.3736, 0.2875], ["Si", 0.6236, 0.6264, 0.2875], ["Si", 0.8764, 0.8736, 0.2875], ["Si", 0.9986, 0.0014, 0.2474], ["Si", 0.2514, 0.2486, 0.2474], ["Si", 0.9986, 0.5014, 0.2474], ["Si", 0.2514, 0.7486, 0.2474], ["Si", 0.4986, 0.0014, 0.2474], ["Si", 0.7514, 0.2486, 0.2474], ["Si", 0.4986, 0.5014, 0.2474], ["Si", 0.7514, 0.7486, 0.2474], ["Ge", 0.1236, 0.3736, 0.2063], ["Si", 0.3764, 0.1264, 0.2063], ["Ge", 0.1236, 0.8736, 0.2063], ["Si", 0.3764, 0.6264, 0.2063], ["Ge", 0.6236, 0.3736, 0.2063], ["Si", 0.8764, 0.1264, 0.2063], ["Ge", 0.6236, 0.8736, 0.2063], ["Si", 0.8764, 0.6264, 0.2063], ["Si", 0.9986, 0.2486, 0.1643], ["Ge", 0.2514, 0.0014, 0.1643], ["Si", 0.9986, 0.7486, 0.1643], ["Ge", 0.2514, 0.5014, 0.1643], ["Si", 0.4986, 0.2486, 0.1643], ["Ge", 0.7514, 0.0014, 0.1643], ["Si", 0.4986, 0.7486, 0.1643], ["Ge", 0.7514, 0.5014, 0.1643], ["Si", 0.1236, 0.1264, 0.1232], ["Si", 0.3764, 0.3736, 0.1232], ["Si", 0.1236, 0.6264, 0.1232], ["Si", 0.3764, 0.8736, 0.1232], ["Si", 0.6236, 0.1264, 0.1232], ["Si", 0.8764, 0.3736, 0.1232], ["Si", 0.6236, 0.6264, 0.1232], ["Si", 0.8764, 0.8736, 0.1232], ["Si", 0.9954, 0.0081, 0.0802], ["Si", 0.2461, 0.2527, 0.0856], ["Si", 0.0085, 0.4932, 0.0828], ["Si", 0.2501, 0.7492, 0.0802], ["Si", 0.5, 0.9989, 0.0848], ["Si", 0.7527, 0.2447, 0.0808], ["Si", 0.4991, 0.507, 0.0801], ["Si", 0.7472, 0.7538, 0.0852], ["Ge", 0.1133, 0.3534, 0.0394], ["Si", 0.3947, 0.1522, 0.0498], ["Ge", 0.1129, 0.8724, 0.0386], ["Si", 0.3851, 0.6444, 0.0354], ["Ge", 0.6132, 0.3599, 0.0408], ["Si", 0.8736, 0.1293, 0.0343], ["Ge", 0.588, 0.8394, 0.0453], ["Si", 0.8649, 0.6134, 0.0506], ["Si", 0.9579, 0.2537, 0.9765], ["Ge", 0.2805, 0.0036, 0.0172], ["Si", 0.982, 0.8036, 0.9844], ["Ge", 0.2656, 0.4806, 0.0069], ["Si", 0.4915, 0.2988, 0.9842], ["Ge", 0.7383, 0.9629, 0.0112], ["Si", 0.402, 0.7749, 0.9762], ["Ge", 0.737, 0.5112, 0.0053], ["Ge", 0.1553, 0.6095, 0.7733], ["O", 0.9867, 0.0206, 0.7274], ["O", 0.2036, 0.5454, 0.9615], ["O", 0.2295, 0.4619, 0.8755], ["O", 0.2264, 0.0049, 0.6125], ["Ge", 0.3581, 0.6093, 0.4802], ["O", 0.6355, 0.1632, 0.9051], ["O", 0.1085, 0.9729, 0.8009], ["Ge", 0.1198, 0.102, 0.7147], ["O", 0.0294, 0.3729, 0.8372], ["Ge", 0.708, 0.9192, 0.8075], ["O", 0.7249, 0.7956, 0.705], ["Ge", 0.6205, 0.6549, 0.9378], ["O", 0.0925, 0.7465, 0.7537], ["O", 0.5588, 0.6216, 0.7368], ["O", 0.7615, 0.1855, 0.6044], ["O", 0.1243, 0.2075, 0.7536], ["O", 0.7822, 0.4882, 0.9535], ["O", 0.9971, 0.0965, 0.6017], ["O", 0.8135, 0.5152, 0.5198], ["Ge", 0.7341, 0.8058, 0.5931], ["Ge", 0.5641, 0.4562, 0.869], ["Ca", 0.2458, 0.3218, 0.5363], ["Ge", 0.0856, 0.5093, 0.8587], ["O", 0.2329, 0.9939, 0.7234], ["O", 0.9923, 0.5556, 0.4576], ["O", 0.4524, 0.3459, 0.8628], ["O", 0.2497, 0.9568, 0.4743], ["O", 0.9205, 0.2945, 0.549], ["O", 0.7421, 0.557, 0.6774], ["O", 0.3642, 0.3696, 0.9836], ["O", 0.5749, 0.3587, 0.9485], ["O", 0.9205, 0.1633, 0.7941], ["O", 0.0217, 0.5326, 0.5678], ["O", 0.0727, 0.7806, 0.6045], ["Ge", 0.8849, 0.6251, 0.4892], ["O", 0.4689, 0.1593, 0.9679], ["O", 0.3119, 0.599, 0.7608], ["Ge", 0.8076, 0.7182, 0.8664], ["O", 0.117, 0.6234, 0.8244], ["Ge", 0.3221, 0.873, 0.5116], ["O", 0.4049, 0.9526, 0.5477], ["O", 0.0894, 0.4697, 0.7586], ["O", 0.1239, 0.1739, 0.6688], ["O", 0.6823, 0.0615, 0.8309], ["O", 0.1388, 0.147, 0.5264], ["Ge", 0.5024, 0.0791, 0.7791], ["O", 0.6205, 0.6116, 0.9883], ["O", 0.0011, 0.5216, 0.6553], ["O", 0.4883, 0.0454, 0.4529], ["O", 0.4232, 0.2188, 0.5352], ["Ge", 0.2958, 0.336, 0.8528], ["O", 0.8499, 0.6907, 0.6012], ["O", 0.5963, 0.5267, 0.8212], ["O", 0.3096, 0.8418, 0.7792], ["O", 0.7046, 0.8268, 0.5426], ["O", 0.5242, 0.7761, 0.9486], ["Ge", 0.7307, 0.9694, 0.5177], ["O", 0.855, 0.9149, 0.7884], ["O", 0.2739, 0.8781, 0.8615], ["O", 0.3836, 0.8557, 0.4162], ["O", 0.8628, 0.2178, 0.8706], ["Ge", 0.1968, 0.3484, 0.7569], ["O", 0.9977, 0.393, 0.964], ["O", 0.5276, 0.0803, 0.6047], ["O", 0.2767, 0.3695, 0.7139], ["O", 0.2854, 0.3381, 0.8009], ["O", 0.0389, 0.0653, 0.4479], ["Ge", 0.4827, 0.0883, 0.5543], ["Ge", 0.2127, 0.8575, 0.5935], ["Ca", 0.469, 0.7123, 0.7873], ["O", 0.6704, 0.9926, 0.9636], ["O", 0.6219, 0.081, 0.5273], ["Ca", 0.5332, 0.2238, 0.4756], ["O", 0.3893, 0.3621, 0.4225], ["O", 0.7777, 0.697, 0.4589], ["O", 0.8721, 0.3805, 0.4222], ["Ge", 0.6762, 0.063, 0.6222], ["O", 0.413, 0.7482, 0.5006], ["O", 0.5706, 0.9149, 0.7805], ["Ge", 0.3508, 0.7273, 0.6625], ["Ge", 0.3245, 0.914, 0.9101], ["O", 0.47, 0.9772, 0.9042], ["O", 0.463, 0.8184, 0.6873], ["O", 0.3693, 0.0658, 0.8105], ["O", 0.4871, 0.5573, 0.451], ["O", 0.6423, 0.011, 0.6708], ["O", 0.9541, 0.7328, 0.5221], ["O", 0.0555, 0.1699, 0.9513], ["O", 0.704, 0.3901, 0.8814], ["O", 0.2002, 0.8273, 0.5425], ["Ge", 0.1439, 0.1274, 0.9106], ["Ge", 0.9704, 0.0214, 0.7796], ["O", 0.3064, 0.4964, 0.5095], ["O", 0.2467, 0.6736, 0.4467], ["Ge", 0.7508, 0.5202, 0.804], ["Ge", 0.8849, 0.1521, 0.5706], ["Ge", 0.7038, 0.6425, 0.7205], ["O", 0.7162, 0.2217, 0.4532], ["O", 0.7995, 0.452, 0.6046], ["Ge", 0.9014, 0.2871, 0.8252], ["O", 0.9813, 0.6553, 0.9795], ["O", 0.1978, 0.2811, 0.6027], ["Ge", 0.6116, 0.8529, 0.6733], ["Ge", 0.5559, 0.0633, 0.9383], ["O", 0.0248, 0.8686, 0.9429], ["O", 0.3495, 0.5719, 0.6696], ["O", 0.5332, 0.5783, 0.9007], ["O", 0.7213, 0.929, 0.4681], ["Ge", 0.4151, 0.4943, 0.7205], ["O", 0.7901, 0.3678, 0.799], ["O", 0.0114, 0.5639, 0.9011], ["O", 0.9444, 0.7983, 0.8652], ["O", 0.2445, 0.0297, 0.9352], ["Ge", 0.8856, 0.4437, 0.5605], ["O", 0.8405, 0.5808, 0.8425], ["O", 0.8134, 0.9768, 0.8984], ["O", 0.3325, 0.7705, 0.6125], ["O", 0.0576, 0.0317, 0.8793], ["O", 0.821, 0.2408, 0.9539], ["O", 0.6183, 0.7727, 0.6266], ["O", 0.7956, 0.6009, 0.7614], ["Ge", 0.7525, 0.1056, 0.8761], ["Ge", 0.1419, 0.141, 0.6164], ["O", 0.2197, 0.7789, 0.6869], ["Ge", 0.857, 0.5479, 0.6424], ["O", 0.8468, 0.8456, 0.9956], ["Ge", 0.9939, 0.6911, 0.571], ["Ge", 0.7259, 0.3511, 0.9324], ["Ge", 0.0502, 0.5373, 0.9513], ["O", 0.6916, 0.7859, 0.8362], ["O", 0.2988, 0.7842, 0.9393], ["Ge", 0.2104, 0.8385, 0.7347], ["Ge", 0.1624, 0.0905, 0.4802], ["Ca", 0.1831, 0.4237, 0.6561], ["O", 0.3978, 0.9144, 0.9942], ["O", 0.2326, 0.2071, 0.8762], ["O", 0.905, 0.8733, 0.4242], ["O", 0.8643, 0.045, 0.5321], ["O", 0.2426, 0.2132, 0.4552], ["O", 0.753, 0.712, 0.9149], ["Ge", 0.9617, 0.9197, 0.8984], ["O", 0.7834, 0.9498, 0.6075], ["Ge", 0.2596, 0.9521, 0.8153]]}, "definitions": "The barrier for holes is the channel's valence edge less the insulator's, and that for electrons is the insulator's conduction edge less the channel's. By our own rule, the glass's valence edge passes over one filled level for every 20 anions, which in oxides usually puts it 0.2 to 0.7 eV under the highest, and with nitrogen can put it further. Its conduction edge passes over up to as many empty levels that are spread over fewer than ten atoms.", "notes_on_the_results": {"why_null": "Most of this design's stacks have no gap, so charge can cross their interfaces and pin the line-up. The mean barriers are left null, as are those of each stack with no gap."}, "run_times": ["r²SCAN and HSE06 on the channel's crystal in our DFT code (8 atoms): 120 s on 16 vCPUs (Intel Xeon).", "melt, quench and vibrations of the glass with PET-MAD, 6 runs (116 atoms): 1,270 to 2,792 s each on 4 vCPUs (AMD EPYC, Intel Xeon).", "r²SCAN relaxation of the glass in our DFT code, 6 runs (116 atoms): 188 to 1,297 s each on 16 vCPUs (AMD EPYC, Intel Xeon).", "levels of the glass in our DFT code, once with HSE06 and twice with dielectric-dependent PBE0, 6 runs (116 atoms): 676 to 1,976 s each on 16 vCPUs (AMD EPYC, Intel Xeon).", "melt and quench of the insulator on the channel with PET-MAD, 10 runs (232 atoms): 1,147 to 1,964 s each on 16 vCPUs (AMD EPYC).", "r²SCAN relaxation of the stack in our DFT code, 10 runs (232 atoms): 251 to 409 s each on 16 vCPUs (AMD EPYC, Intel Xeon)."]}